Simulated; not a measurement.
{"formula": "CsAgMnBr4", "space_group": "P2_1/m", "property": "magnetic ordering temperature, exchange couplings and magnons", "method": {"name": "r²SCAN+U+rVV10 (U = 1.7 eV on Mn) fit to collinear orders' energies, with a classical Monte Carlo", "program": "The DFT code and UppASD 6.0.2", "known_error": "On oxides and fluorides with a U it was mostly too low, and came within a quarter of the measured ordering temperature for 7 of 9 in our first test but only 1 of 11 in a second, where it gave 0.1 to 2 times the measured one, and it was far too high for a ferromagnetic iodide."}, "notes": ["These values belong to the calculated collinear order, which may well not be the real one, and another order would have others.", "The couplings are from the energies of collinear orders, with the relaxed crystal held. 15 runs were made, in cells of up to 28 atoms. The k-meshes have 12 to 24 points.", "The model leaves out anisotropy, which can hold a collinear order against a small gain.", "The Curie–Weiss temperature is much rougher than an ordering temperature, and can have the wrong sign where couplings compete.", "A coupling's neighbours are the number of such pairs that an atom of its first site has, on average.", "With the same couplings, quantum spins S would have mean-field and Curie–Weiss temperatures (S + 1)/S times as large as these classical ones.", "With a U the couplings and magnons may still be too strong. Classical spins order too low, which can hide that in the temperature.", "The remaining notes are on the crystal's structure and ground state.", "In our tests on five chlorides and bromides, the gap in r²SCAN with a U was up to 1.5 eV too narrow.", "r²SCAN+U+rVV10 can choose the wrong magnetic order, or give one to a crystal that really has none."], "caution": "Some of these results are doubtful; see the notes after them.", "values": {"neel_temperature_K": null, "mean_field_temperature_K": null, "curie_weiss_temperature_K": -6.4, "model_keeps_the_order": false, "magnon_bandwidth_meV": null, "mean_spins_with_what_they_induce_μB": {"Mn": 5.0}, "chief_couplings": [{"pair": "Mn–Mn", "distance_Å": 5.8, "neighbours": 2, "spins": "opposed", "J_meV": -0.24}, {"pair": "Mn–Mn", "distance_Å": 6.3, "neighbours": 2, "spins": "opposed", "J_meV": -0.05}, {"pair": "Mn–Mn", "distance_Å": 6.4, "neighbours": 2, "spins": "parallel", "J_meV": -0.06}, {"pair": "Mn–Mn", "distance_Å": 6.99, "neighbours": 2, "spins": "opposed", "J_meV": -0.3}, {"pair": "Mn–Mn", "distance_Å": 7.52, "neighbours": 2, "spins": "parallel", "J_meV": -0.17}]}, "structure": {"cell": {"a": 6.401, "b": 7.516, "c": 10.102, "beta": 112.03}, "sites": [["Cs", "2e", 0.1718, 0.25, 0.4193], ["Ag", "2e", 0.3605, 0.25, 0.9837], ["Mn", "2e", 0.677, 0.25, 0.8146], ["Br", "2e", 0.7823, 0.25, 0.6009], ["Br", "2e", 0.993, 0.25, 0.049], ["Br", "4f", 0.4005, -0.0032, 0.7873]], "relaxed_in": "r²SCAN+U+rVV10 (U = 1.7 eV on Mn)", "starting_structure": "a calculated one from the Alexandria database"}, "ground_state": {"method": "r²SCAN+U+rVV10", "program": "dft", "energy_above_hull_meV_per_atom": 66, "magnetic_order": "antiferromagnetic"}, "notes_on_the_results": {"notes": ["They are fitted to E = −Σ J e·e over pairs of unit vectors, so a positive J favours parallel spins. There are 6 couplings, out to 9.4 Å, which take in those of longer bonds. Of the couplings, 1 is too small to tell from none, and taken as none. The fit misses the energies by 0.00 meV per spin, where those energies span 1.2 meV per spin.", "All of one atom's couplings add up to: Mn +0.74 meV. In such a sum each counts as positive where it favours this order. In the model, parallel spins lie 1.2 meV per spin above this order, with the structure held.", "Cooled in UppASD, the model ends in a spiral or canted state, 0.04 meV per spin below this order. That gain is 10.1% of the cooled state's energy. In that state the Mn–Mn pairs at 6.40 Å that are parallel in this order have a mean cosine of −1.00, and the Mn–Mn pairs at 7.52 Å that are parallel in this order have a mean cosine of +0.12.", "In a classical Monte Carlo (UppASD) the cooled state orders at 1.2 K, against 3.2 K in mean field. Since that state isn't the collinear order that was calculated, neither of its temperatures is given as a value."]}, "run_times": {"this_property": ["r²SCAN+U+rVV10 single point, 2 runs (14 atoms, 24 k-points, spin-polarised): 25 to 26 s each on 4 vCPUs (Intel Xeon).", "r²SCAN+U+rVV10 single point, 13 runs (28 atoms, 12 k-points, spin-polarised): 13 to 27 s each on 16 vCPUs, summing to 4.1 min.", "UppASD, classical Heisenberg Monte Carlo temperature scan with the model's ground state (2 spins and 10 couplings per cell, supercells of some thousands of spins): 12 s on 16 vCPUs (Intel Xeon).", "Together these used 72 vCPU-minutes."]}}